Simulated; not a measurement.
{"formula": "TlHgFeF6", "space_group": "P-31c", "property": "Bader charges", "method": {"name": "r²SCAN+U (U = 2.5 eV on Fe), with Bader's analysis of the density", "program": "our DFT code", "known_error": "In our tests on over 100 crystals, our DFT code's and VASP's mean charges of an element differed by 0.01 e in the median, and by about 0.3 e at most, in perchlorates, where our DFT code's match a calculation with all the electrons."}, "notes": ["A Bader charge is not an oxidation state: in a salt it's usually smaller, and in an alloy it also counts how the atoms share the space.", "Our own script averages the atoms' charges, and gives any maximum of the density on a bond between two like atoms of a non-metal or metalloid to those atoms.", "The values leave out spin–orbit coupling.", "The remaining notes are on the crystal's structure and ground state.", "In our tests on five chlorides and bromides, the gap in r²SCAN with a U was up to 1.5 eV too narrow. We have tested no fluoride, whose gap may be several eV too narrow.", "r²SCAN+U can choose the wrong magnetic order, or give one to a crystal that really has none."], "values": {"mean_charges_e": {"Tl": 0.94, "Hg": 1.34, "Fe": 2.13, "F": -0.74}, "mean_basin_volumes_Å3": {"Tl": 31.9, "Hg": 19.6, "Fe": 7.3, "F": 16.3}}, "structure": {"cell": {"a": 5.812, "c": 11.1}, "sites": [["Tl", "2b", 0, 0, 0], ["Hg", "2c", "1/3", "2/3", 0.25], ["Fe", "2d", "2/3", "1/3", 0.25], ["F", "12i", 0.046, 0.4016, 0.651]], "relaxed_in": "r²SCAN+U (U = 2.5 eV on Fe)", "starting_structure": "a calculated one from the Alexandria database"}, "ground_state": {"method": "r²SCAN+U", "program": "our DFT code", "energy_above_hull_meV_per_atom": 46, "magnetic_order": "antiferromagnetic"}, "notes_on_the_results": {"notes": ["The basins leave out 4% of the cell, where the density is under 0.001 electrons per bohr³."]}, "run_times": {"this_property": ["Our DFT code, r²SCAN+U single point with Bader charges (36 atoms, 96 k-points, spin-polarised): 2.6 min on 16 vCPUs (Intel Xeon)."]}}